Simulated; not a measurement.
{"formula": "LaGaSe2", "space_group": "C2", "property": "effective masses", "method": {"name": "r²SCAN+rVV10 without spin–orbit coupling or phonons, as the bare bands' conductivity masses, averaged over each edge's carriers at 300 K", "program": "The DFT code and BoltzTraP2 26.3.1", "known_error": "In our tests against HSE06 with spin–orbit coupling, r²SCAN's mean masses were 8% off for the electrons of 12 semiconductors and 13% off for the holes of nine, which were mostly too light."}, "notes": ["A carrier's mass is the harmonic mean over directions.", "The distance to the next band is the least at one k-point, among the states within 0.1 eV of the edge.", "Coordinates of k are in the reciprocal axes of the conventional cell."], "caution": "The crystal's structure or ground state is in some doubt; see the notes after the results.", "structure": {"cell": {"a": 5.97, "b": 5.967, "c": 11.393, "beta": 104.06}, "sites": [["La", "4c", 0.171, 0, 0.3271], ["Ga", "4c", 0.24, 0.8062, 0.8854], ["Se", "4c", 0.1967, 0.2488, 0.8896], ["Se", "4c", 0.1996, 0.5015, 0.3934]], "relaxed_in": "r²SCAN+rVV10", "starting_structure": "a calculated one from the Alexandria database"}, "values": {"electron_mass_mₑ": 0.35, "electron_masses_by_direction_mₑ": {"at 3° from the normal to the ab plane": 0.39, "across that direction": 0.33}, "electron_density_of_states_mass_mₑ": 0.34, "effective_density_of_conduction_states_at_300_K_per_cm3": 5e+18, "conduction_bottom_at": "Γ", "distance_to_the_next_conduction_band_eV": 1.16, "hole_mass_mₑ": 0.39, "hole_masses_by_direction_mₑ": {"along a": 0.25, "along b": 0.28, "normal to the ab plane": 6.2}, "hole_density_of_states_mass_mₑ": 2.0, "effective_density_of_valence_states_at_300_K_per_cm3": 6.9e+19, "valence_top_at": "near k = (0.39, 0.39, −0.58)", "distance_to_the_next_valence_band_eV": 0.21}, "ground_state": {"method": "r²SCAN+rVV10", "program": "dft", "energy_above_hull_meV_per_atom": 51, "magnetic_order": "none"}, "notes_on_the_results": {"notes": ["The remaining notes are on the crystal's structure and ground state.", "Another structure of this formula, one from Alexandria in space group Pm, lies 23 meV per atom below the crystal.", "In r²SCAN+rVV10, a gap as narrow as this crystal's is often half the real one, or less."]}, "run_times": {"this_property": ["r²SCAN+rVV10 single point with band energies, 5 runs (8 atoms, 147 k-points): from 7 s (bands at 86 k-points) to 49 s (bands at 267 k-points) on 16 vCPUs, summing to 2.2 min.", "r²SCAN+rVV10 single point with band energies (8 atoms, 147 k-points, bands at 1 k-point): 13 s on 4 vCPUs (AMD EPYC).", "BoltzTraP2, band interpolation and Boltzmann transport (8 atoms, 3 bands, 617 irreducible k-points): 8 s on 4 vCPUs (AMD EPYC).", "Together these used 37 vCPU-minutes."]}}